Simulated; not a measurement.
{"formula": "Y5AuZn4", "space_group": "P4/mmm", "property": "relaxed structure and formation energy", "method": {"name": "r²SCAN", "program": "dft", "known_error": "On alloys and other crystals with few anions or none in our tests, it missed measured formation enthalpies by 0.05 eV per atom and volumes by 1.5% on average. Its competing phases and elements may have used any of our builds. Put on one zero, their energies agreed within 0.13 meV per atom in nine of ten, but about one magnetic run in fifty ended in another state."}, "notes": ["A learned potential took the relaxation's first steps, and DFT finished it. No distortion of lower symmetry was looked for, except any that an order of spins or orbitals brings, so the crystal may be unstable against one.", "The values with spin–orbit coupling rest on a further run, with no atom moved. All the others leave it out.", "The hull is built from a list of measured and predicted phases of these elements, in the same method. Most of those were relaxed by a learned potential and then loosely by DFT, which in a few left the potential's cell as it was.", "In our tests the cohesive energies of 22 transition metals missed by 0.4 eV per atom on average, and a compound carries its elements' errors in proportion.", "The states at the Fermi level are averaged over about 0.1 eV.", "A label such as Y1 counts that element's sites, in the structure's order.", "The formation energy is relative to hcp Y (ferromagnetic in r²SCAN, unlike the real metal; the moments lower that metal by about 40 meV per Y atom), fcc Au and hcp Zn.", "Our list of phases has no other structure of this formula, so none was compared."], "values": {"formation_energy_eV_per_atom": -0.497, "energy_above_hull_meV_per_atom": 6, "cohesive_energy_eV_per_atom": 3.49, "band_gap_eV": 0.0, "states_at_fermi_level_per_eV_per_atom": 0.83, "unenhanced_sommerfeld_coefficient_mJ_per_K2_per_mol_of_atoms": 1.96, "density_g_per_cm3": 6.6, "volume_Å3_per_atom": 22.71, "magnetic_order": "none", "formation_energy_with_spin_orbit_eV_per_atom": -0.503, "band_gap_with_spin_orbit_eV": 0.0, "states_at_fermi_level_with_spin_orbit_per_eV_per_atom": 0.82, "dimensions_of_bonding": 3, "is_polar": false, "nearest_neighbours_Å": {"Y–Zn": 3.06, "Y–Au": 3.09}, "neighbours": {"Y1": "8 Zn at 3.10 Å and 6 Y (2 at 3.56 and 4 at 3.57 Å)", "Y2": "8 Zn (4 at 3.06 and 4 at 3.08 Å) and 6 Y (1 at 3.55, 1 at 3.56 and 4 at 3.57 Å)", "Y3": "4 Au at 3.09 Å, 4 Zn at 3.11 Å and 6 Y (1 at 3.55 and 5 at 3.57 Å)", "Au": "8 Y at 3.09 Å and 4 Au at 3.57 Å", "Zn1": "8 Y (4 at 3.08 and 4 at 3.10 Å)", "Zn2": "8 Y (4 at 3.06 and 4 at 3.11 Å)"}, "shortest_distances_of_other_pairs_Å": {"Zn–Zn": 3.5, "Au–Zn": 3.61}, "lowest_mixture_of_other_formulas": [{"formula": "YZn", "space_group": "Pm-3m", "share_of_atoms": 0.4, "formation_energy_eV_per_atom": -0.385, "structure_is_from": "the Materials Project"}, {"formula": "Y2Au", "space_group": "Pnma", "share_of_atoms": 0.3, "formation_energy_eV_per_atom": -0.709, "structure_is_from": "the Materials Project"}, {"formula": "YZn2", "space_group": "Imma", "share_of_atoms": 0.3, "formation_energy_eV_per_atom": -0.453, "structure_is_by_analogy": true}], "energy_above_that_mixture_meV_per_atom": 6}, "structure": {"cell": {"a": 3.572, "c": 17.803}, "sites": [["Y", "1a", 0, 0, 0], ["Y", "2g", 0, 0, 0.2001], ["Y", "2g", 0, 0, 0.3998], ["Au", "1d", 0.5, 0.5, 0.5], ["Zn", "2h", 0.5, 0.5, 0.1007], ["Zn", "2h", 0.5, 0.5, 0.2973]], "relaxed_in": "r²SCAN", "before_relaxation": {"source": "a calculated one from the Alexandria database", "space_group": "P4/mmm", "cell": {"a": 3.597, "c": 17.807}, "sites": [["Y", "1a", 0, 0, 0], ["Y", "2g", 0, 0, 0.1998], ["Y", "2g", 0, 0, 0.399], ["Au", "1d", 0.5, 0.5, 0.5], ["Zn", "2h", 0.5, 0.5, 0.1001], ["Zn", "2h", 0.5, 0.5, 0.2967]]}}, "notes_on_the_results": {"notes": ["The relaxed crystal is itself among the listed phases, one from Alexandria.", "No lower state came from starting with parallel or opposed spins."]}, "run_times": {"relaxation_and_ground_state": ["The learned potential PET-MAD, first guess at the structure, which DFT may not use (10 atoms): 11 s on 4 vCPUs (AMD EPYC).", "r²SCAN single point, 14 runs: from 10 s (10 atoms, 144 k-points, light settings) to 32 s (10 atoms, 144 k-points, spin-polarised, light settings) on 4 vCPUs (AMD EPYC), summing to 5.0 min.", "r²SCAN single point, 5 runs (20 atoms, spin-polarised, light settings): from 10 s (81 k-points) to 17 s (72 k-points) on 16 vCPUs (AMD EPYC), summing to 67 s.", "r²SCAN relaxation (10 atoms, 256 k-points, 4 steps): 9 s on 16 vCPUs (AMD EPYC).", "r²SCAN single point with band energies (10 atoms, 256 k-points, bands at 124 k-points): 9 s on 16 vCPUs (AMD EPYC).", "r²SCAN single point with density of states (10 atoms, 98 k-points, 784-point k-mesh for the density of states): 18 s on 4 vCPUs (AMD EPYC).", "r²SCAN+SOC single point with density of states (10 atoms, 98 k-points, 784-point k-mesh for the density of states): 24 s on 16 vCPUs (AMD EPYC).", "Together these used 51 vCPU-minutes."]}}